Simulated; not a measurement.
{"formula": "LiAgRuBr6", "space_group": "P-31c", "property": "electric field gradients and quadrupole couplings", "method": {"name": "r²SCAN+rVV10", "program": "dft", "known_error": "In our tests on 74 crystals, none a known magnet or with a U, 83 quadrupole couplings lay typically 10% from the measured ones, but small ones can be far off, and in four salts with nearly degenerate d orbitals Fe's Mössbauer splittings were mostly 1.6 to 3 times too large."}, "notes": ["The gradients are for atoms at rest. Vzz is the tensor's principal value of largest size. A coupling is the size of eQVzz/h, for the isotope's tabulated quadrupole moment Q (Stone, IAEA, INDC(NDS)-0833, 2021).", "The gradients are those of the magnetic state, whose order, uneven filling of the orbitals or slight distortion can give a site a gradient or an asymmetry that the structure's symmetry forbids. Where it makes a site's atoms differ, the largest is given. An NQR line leaves out the hyperfine field of that order, which would split it.", "The remaining notes are on the crystal's structure and ground state.", "Without a U, r²SCAN+rVV10 can turn an insulating oxide or halide with moments into a metal.", "r²SCAN+rVV10 can give a metal moments that are too large, or that the real one lacks, and can choose the wrong order."], "caution": "Some of these results are doubtful; see the notes after them.", "structure": {"cell": {"a": 6.565, "c": 12.002}, "sites": [["Li", "2c", "1/3", "2/3", 0.25], ["Ag", "2b", 0, 0, 0], ["Ru", "2d", "2/3", "1/3", 0.25], ["Br", "12i", 0.0171, 0.3638, 0.6299]], "relaxed_in": "r²SCAN+rVV10", "starting_structure": "a calculated one from the Alexandria database"}, "values": {"sites": {"Li": {"Vzz_1e21_V_per_m2": 0.0}, "Ag": {"Vzz_1e21_V_per_m2": -1.3, "asymmetry": 0.0}, "Ru": {"Vzz_1e21_V_per_m2": 8.96, "asymmetry": 0.0, "isotope": "101Ru", "quadrupole_coupling_size_MHz": 99.6, "highest_NQR_line_MHz": 29.9}, "Br": {"Vzz_1e21_V_per_m2": 35.3, "asymmetry": 0.31, "Vzz_axis": "towards a neighbouring Ru", "isotope": "79Br", "quadrupole_coupling_size_MHz": 263, "highest_NQR_line_MHz": 134}}}, "ground_state": {"method": "r²SCAN+rVV10", "program": "dft", "energy_above_hull_meV_per_atom": 8, "magnetic_order": "antiferromagnetic", "kind_of_order_is_decided_in_this_method": false}, "notes_on_the_results": {"notes": ["By Löwdin's projections, Br's p orbital along the axis of Vzz holds 1.59 electrons, and the two across it 1.89 each on average. These counts move charge from anions to cations, so they compare only between sites with like neighbours, and to about 0.03 electron. In our tests such counts followed large changes of a gradient, but not always those of about 10%.", "At Li, Vzz is under 0.005 in size, and is counted as zero.", "At Ag and Ru, a coarser mesh of k-points may change the gradient by up to a quarter, or by 0.04 × 10²¹ V/m² where it is small.", "The remaining notes are on the crystal's structure and ground state.", "The magnetic order is undecided, since the lowest states are too close to rank with confidence.", "The Ru ions lie on a symmetry axis and, by a rough count from the net moment, may have their d level partly filled. Uniform strains that split it led to no clearly lower state, but no run started from a Jahn–Teller distortion that alternates from ion to ion. So r²SCAN+rVV10 could have missed a gap that needs such a distortion, or an order of the orbitals or charges.", "The ground state leaves out spin–orbit coupling, which is strong on Ru, and can change or remove the moments, and with them the order and any gap."]}, "run_times": {"this_property": ["r²SCAN+rVV10 single point with electric field gradients, 2 runs (18 atoms, spin-polarised): 71 s (256 k-points) and 2.3 min (600 k-points) on 16 vCPUs (Intel Xeon).", "r²SCAN+rVV10 single point (18 atoms, 256 k-points, spin-polarised): 2.0 min on 16 vCPUs (Intel Xeon).", "Together these used 88 vCPU-minutes."]}}